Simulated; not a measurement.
{"formula": "BiCu3S3", "space_group": "P2_12_12_1", "property": "the electronic and static permittivities, Born charges and optical vibrations at Γ", "method": {"name": "the dielectric response, starting from the crystal as relaxed in PBE", "program": "our DFT code", "run_in": "PBE", "as_run": ["Our DFT code calculated the response to a field and the vibrations at Γ by perturbation theory in PBE, for the relaxed crystal."], "by_quantity": ["birefringence: PBE, of the electrons alone, at long wavelengths; in size", "refractive index: PBE, of the electrons alone, at long wavelengths"], "in_general": "Perturbation theory gives the electronic permittivity and, except in most magnets, the Born charges. Where it can't take the ground state's functional, another stands in. Harmonic vibrations give the ions' part. Against measurements, r²SCAN's electronic permittivity was typically 5% off (HSE06's 2%), at worst 31% high or 66% low, and the top frequency 3%. Across 120 crystals, r²SCAN's static permittivity was typically 4% off below 20, and 21% above. Our DFT code gives the electrons' response and force constants. A repeat uses VASP. Our own scripts take slopes where runs give only forces or Berry phases, impose symmetry and sum rules, find the modes, and apply Gonze and Lee's formulas."}, "notes": ["Our DFT code calculated the response to a field and the vibrations at Γ by perturbation theory in PBE, for the relaxed crystal."], "caution": "Some of these results are doubtful; see the notes after them.", "values": {"electronic_permittivity": 11.97, "static_permittivity": 16.9, "refractive_index": 3.459, "birefringence": 0.171, "lowest_optical_vibration_at_Γ_in_cm⁻¹": 28, "highest_vibration_at_Γ_without_the_longitudinal_shift_in_cm⁻¹": 327, "highest_vibration_at_Γ_with_the_longitudinal_shift_in_cm⁻¹": 328}, "structure": {"cell": {"a": 6.898, "b": 7.72, "c": 10.398}, "sites": [["Bi", "4a", 0.1414, 0.1878, 0.2626], ["Cu", "4a", 0.0303, 0.5534, 0.5496], ["Cu", "4a", 0.0892, 0.2132, 0.6002], ["Cu", "4a", 0.1558, 0.3456, 0.9063], ["S", "4a", 0.0657, 0.8075, 0.4293], ["S", "4a", 0.0897, 0.8271, 0.0674], ["S", "4a", 0.0975, 0.5585, 0.7614]], "relaxed_in": "PBE", "starting_structure": "a measured one from the Crystallography Open Database"}, "notes_on_the_results": {"notes": ["Electronic permittivity ε∞, with the ions held: 11.46 along a, 11.80 along b and 12.64 along c, with a mean of 11.97. Well below the gap and above the vibrations, the mean gives a refractive index of 3.459, and the birefringence is 0.171. In PBE, whose gaps are usually too narrow, the least direct gap is only 0.62 eV, and spin–orbit coupling is left out, so the index and the figures that follow from it may be far off.", "Born charges in e, as means over directions, with their range over an element's sites: Bi +3.39, Cu +0.64 to +0.67, S −1.84 to −1.75.", "Static permittivity, with the ions free and the cell held: 14.5 along a, 18.0 along b and 18.3 along c, with a mean of 16.9. Of the 4.97 that the ions add to the mean, 0.54 comes from the vibration at 50 cm⁻¹ (kinetic energy 40% Bi, 38% Cu and 21% S), 0.49 from that at 224 cm⁻¹ (82% S and 13% Cu) and 0.45 from that at 31 cm⁻¹ (81% Cu and 12% S). The polar vibrations' mean frequency, weighted by what each adds and taken over inverse squares, is 68 cm⁻¹.", "Optical vibrations at Γ, without the longitudinal shift, run from 28 to 327 cm⁻¹, and number 81. The lowest one's kinetic energy is 55% Bi, 29% Cu and 16% S, and the highest one's 84% S and 15% Cu. With the field that a long polar wave brings, the highest frequency in any direction is 328 cm⁻¹."], "on_the_method": {"caveats": ["In PBE, whose gaps are usually too narrow, the least direct gap is only 0.62 eV, and spin–orbit coupling is left out, so the index and the figures that follow from it may be far off."]}}, "run_times": {"this_calculation": ["Our DFT code, PBE DFPT Γ-point phonons, permittivity and Born charges with their ground state (28 atoms, 72 k-points, 480-point k-mesh for the field's response in a reduced basis): 80 min on 16 vCPUs (AMD EPYC)."]}}